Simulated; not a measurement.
{"formula": "ReGaSi", "space_group": "P4/nmm", "property": "Raman spectrum", "method": {"name": "harmonic modes at Γ, from force constants, Born charges and Raman tensors by perturbation theory in r²SCAN, with Placzek's formula for a powder's areas at 532 nm and 300 K, off resonance", "program": "The DFT code, with our own scripts for the modes, their symmetries and their areas", "known_error": "In our tests on 40 insulators, half of 110 measured Raman lines were met within 1.4%, and nine in ten within 7%; the line of largest area was the one that is measured strongest in 8 of 10 crystals (whose spectra we took from memory), and no efficiency was set against a measured one."}, "notes": ["Strongest means of largest area. Widths aren't calculated, and a narrow line may stand taller.", "Only a few kinds of bond are examined in naming a mode's motion, so it may also stretch others.", "The values leave out spin–orbit coupling.", "The remaining notes are on the crystal's structure and ground state.", "In an intermetallic compound, boride, carbide or silicide of a transition metal, the gap in r²SCAN can be too wide as well as too narrow."], "caution": "Some of these results are doubtful; see the notes after them.", "structure": {"origin_choice": 2, "cell": {"a": 3.189, "c": 8.026}, "sites": [["Re", "2c", 0.25, 0.25, 0.2299], ["Ga", "2c", 0.25, 0.25, 0.5858], ["Si", "2c", 0.25, 0.25, 0.9151]], "relaxed_in": "r²SCAN", "starting_structure": "a calculated one from the Materials Cloud three-dimensional crystals database, as copied in the data set Massive Atomic Diversity"}, "values": {"lines_allowed_by_symmetry": 6, "strongest_line_cm-1": 448, "strongest_line_percent_of_area": 68, "strongest_line_efficiency_1e-9_per_cm_per_sr": 4400, "total_efficiency_1e-9_per_cm_per_sr": 6600, "lines": [{"frequency_cm-1": 134, "symmetry": "Eg", "area_percent_of_strongest": "<1", "kinetic_energy_and_motion": "Re 92%"}, {"frequency_cm-1": 172, "symmetry": "A1g", "area_percent_of_strongest": 16, "kinetic_energy_and_motion": "Re 84%"}, {"frequency_cm-1": 197, "symmetry": "Eg", "area_percent_of_strongest": 4, "kinetic_energy_and_motion": "Ga 93%"}, {"frequency_cm-1": 247, "symmetry": "A1g", "area_percent_of_strongest": 27, "kinetic_energy_and_motion": "Ga 84%, Re 15%"}, {"frequency_cm-1": 352, "symmetry": "Eg", "area_percent_of_strongest": "<1", "kinetic_energy_and_motion": "Si 98%; stretches Re–Si"}, {"frequency_cm-1": 448, "symmetry": "A1g", "area_percent_of_strongest": 100, "kinetic_energy_and_motion": "Si 97%; stretches Re–Si"}], "optical_modes_by_where_symmetry_allows_them": {"Raman": "3A1g + 3Eg", "infrared": "2A2u + 2Eu"}, "mean_electronic_permittivity": 19.51}, "ground_state": {"method": "r²SCAN", "program": "dft", "energy_above_hull_meV_per_atom": 0, "magnetic_order": "none"}, "notes_on_the_results": {"notes": ["In the vibration at 448 cm⁻¹, with the largest move of an atom taken as 0.1 Å, the first-order changes of length include −0.05 to +0.10 Å for Re–Si (2.53 to 2.54 Å long) and −0.11 Å for Ga–Si (2.64 Å long).", "With a least direct gap of only 0.94 eV in r²SCAN, the Raman strengths are rough, and in our test a gap of 1.2 eV gave ZnO the wrong strongest line. They grow fast as a gap narrows, so any error in the gap shows in them, and a laser of 2.33 eV that is near the real gap, or above it, gives other strengths, by resonance.", "A separate calculation of its harmonic spectrum, by frozen waves, found no imaginary mode at its own wavevectors."]}, "run_times": {"this_property": ["r²SCAN DFPT Γ-point phonons, permittivity and Born charges with their ground state (6 atoms, 256 k-points, further k-points of its own for the field's response): 23 s on 16 vCPUs (Intel Xeon).", "r²SCAN DFPT Raman tensors and χ⁽²⁾ with their ground state (6 atoms, 147 k-points, 845-point k-mesh for the density and further k-points of its own for the field's response): 1.9 min on 16 vCPUs (Intel Xeon).", "Together these used 36 vCPU-minutes."]}}